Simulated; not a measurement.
{"formula": "MgSn2O5", "space_group": "Cmcm", "property": "relaxed structure and formation energy", "method": {"name": "r²SCAN", "program": "dft", "known_error": "On oxides and halides in our tests, it missed measured formation enthalpies by 0.07 eV per atom and volumes by 1% on average. Its competing phases and elements may have used any of our builds. Put on one zero, their energies agreed within 0.13 meV per atom in nine of ten, but about one magnetic run in fifty ended in another state."}, "notes": ["A learned potential took the relaxation's first steps, and DFT finished it. No distortion of lower symmetry was looked for, except any that an order of spins or orbitals brings, so the crystal may be unstable against one.", "The values with spin–orbit coupling rest on a further run, with no atom moved. All the others leave it out.", "The hull is built from a list of measured and predicted phases of these elements, in the same method. Most of those were relaxed by a learned potential and then loosely by DFT, which in a few left the potential's cell as it was.", "A label such as O1 counts that element's sites, in the structure's order.", "The formation energy is relative to hcp Mg, grey Sn and O₂ molecules.", "Our list of phases has no other structure of this formula, so none was compared.", "The relaxed crystal is itself among the listed phases, one from the Materials Project.", "The gap in r²SCAN is typically 20 to 30% too narrow, by our tests."], "structure": {"cell": {"a": 3.941, "b": 10.319, "c": 10.214}, "sites": [["Mg", "4c", 0, 0.1877, 0.25], ["Sn", "8f", 0, 0.1356, 0.5666], ["O", "4c", 0, 0.7745, 0.25], ["O", "8f", 0, 0.0516, 0.1151], ["O", "8f", 0, 0.3059, 0.0642]], "relaxed_in": "r²SCAN", "before_relaxation": {"source": "a calculated one from the Materials Project", "space_group": "Cmcm", "cell": {"a": 3.997, "b": 10.477, "c": 10.354}, "sites": [["Mg", "4c", 0, 0.1844, 0.25], ["Sn", "8f", 0, 0.1361, 0.5667], ["O", "4c", 0, 0.7722, 0.25], ["O", "8f", 0, 0.0507, 0.1145], ["O", "8f", 0, 0.303, 0.0662]]}}, "values": {"formation_energy_eV_per_atom": -2.093, "energy_above_hull_meV_per_atom": 57, "cohesive_energy_eV_per_atom": 4.9, "band_gap_eV": 2.63, "gap_is_direct": false, "least_direct_gap_eV": 2.77, "density_g_per_cm3": 5.46, "volume_Å3_per_atom": 12.98, "magnetic_order": "none", "formation_energy_with_spin_orbit_eV_per_atom": -2.087, "band_gap_with_spin_orbit_eV": 2.63, "least_direct_gap_with_spin_orbit_eV": 2.77, "dimensions_of_bonding": 3, "is_polar": false, "nearest_neighbours_Å": {"Mg–O": 1.97, "Sn–O": 1.99}, "neighbours": {"Mg": "6 O (2 at 1.97, 2 at 2.16 and 2 at 2.26 Å)", "Sn": "6 O at 1.99 to 2.21 Å", "O1": "2 Sn at 2.09 Å and 2 Mg at 2.16 Å", "O2": "1 Mg at 1.97 Å and 2 Sn at 1.99 and 2.05 Å", "O3": "3 Sn (2 at 2.06 and 1 at 2.21 Å) and 1 Mg at 2.26 Å"}, "shortest_distances_of_other_pairs_Å": {"Sn–Sn": 3.11, "Mg–Sn": 3.27, "Mg–Mg": 3.94}, "lowest_mixture_of_other_formulas": [{"formula": "SnO2", "space_group": "P4_2/mnm", "share_of_atoms": 0.562, "formation_energy_eV_per_atom": -1.869, "structure_is_from": "the Materials Project"}, {"formula": "Mg2SnO4", "space_group": "P4_122", "share_of_atoms": 0.438, "formation_energy_eV_per_atom": -2.511, "structure_is_from": "Alexandria"}], "energy_above_that_mixture_meV_per_atom": 57}, "notes_on_the_results": {"notes": ["Through its 6 O, Mg shares edges with 6 Sn, and corners with 2 Mg (Mg–O–Mg 131°) and 2 Sn. Through its 6 O, Sn shares edges with 3 Mg and 3 Sn, and corners with 1 Mg and 3 Sn (Sn–O–Sn 127 to 146°).", "No moments survive from a start with parallel spins.", "The band gap is indirect, from a point near k = (0.4, 1, 0) to Γ. The least direct gap lies at Γ. Here k is in the reciprocal axes of the conventional cell."]}, "run_times": {"relaxation_and_ground_state": ["The learned potential PET-MAD, first guess at the structure, which DFT may not use (16 atoms): 20 s on 4 vCPUs (Intel Xeon).", "r²SCAN single point, 3 runs (16 atoms): from 7 s (30 k-points) to 11 s (180 k-points) on 4 vCPUs (AMD EPYC), summing to 28 s.", "r²SCAN relaxation (16 atoms, 48 k-points, 5 steps): 6 s on 4 vCPUs (Intel Xeon 6975P-C).", "r²SCAN single point with band energies (16 atoms, 48 k-points, bands at 83 k-points): 8 s on 16 vCPUs (Intel Xeon).", "r²SCAN single point with band energies (16 atoms, 48 k-points, bands at 21 k-points): 11 s on 4 vCPUs (AMD EPYC).", "r²SCAN+SOC single point with band energies (16 atoms, 30 k-points, bands at 13 k-points): 6 s on 16 vCPUs (AMD EPYC).", "Together these used 8.1 vCPU-minutes."]}}